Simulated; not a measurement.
{"formula": "ZrW2O8", "space_group": "P-3m1", "property": "infrared spectrum", "method": {"name": "r²SCAN+rVV10, from the harmonic vibrations at Γ and the Born charges, with the response to a field in r²SCAN", "program": "dft", "known_error": "In our tests of r²SCAN on 200 measured infrared and Raman lines of 41 crystals, half of the frequencies were within 1.6% and nine in ten within 7%, soft ones worst, but no intensity was compared with a measurement."}, "notes": ["By symmetry, the optical modes are 4A1g + 5Eg, seen in Raman spectra alone; 4A2u + 5Eu, seen in infrared spectra alone; and A1u + A2g, seen in neither.", "Only a few kinds of bond are examined in naming a mode's motion, so it may also stretch others.", "The lines are at their harmonic, transverse frequencies. Stability away from Γ wasn't calculated. Intensities are areas, averaged over directions and for a mole of the formula as it's written. A relative one has the largest as 100, and is null where symmetry forbids the line. Brackets give the direction of the field that is absorbed. Only the main shares of the kinetic energy are given.", "The values leave out spin–orbit coupling.", "The remaining notes are on the crystal's structure and ground state.", "In a wide-gap oxide of Ti, V, Nb, Ta, Mo or W, the gap in r²SCAN+rVV10 is typically 0 to 15% below the measured edge of absorption, by our tests."], "caution": "The crystal's structure or ground state is in some doubt; see the notes after the results.", "values": {"infrared_active_lines": 9, "strongest_line_cm-1": 769, "its_intensity_km_per_mol": 8689, "total_intensity_km_per_mol": 13579, "highest_polar_longitudinal_frequency_cm-1": 1017, "lines": [{"frequency_cm-1": 35, "symmetry": "Eg", "relative_intensity": null, "raman_active": true, "kinetic_energy": "O 79%, W 21%", "motion": "turns WO₄ groups"}, {"frequency_cm-1": 116, "symmetry": "A2g", "relative_intensity": null, "raman_active": false, "kinetic_energy": "O 100%", "motion": "turns WO₄ groups"}, {"frequency_cm-1": 133, "symmetry": "A1g", "relative_intensity": null, "raman_active": true, "kinetic_energy": "W 87%", "motion": "shifts WO₄ groups"}, {"frequency_cm-1": 143, "symmetry": "Eg", "relative_intensity": null, "raman_active": true, "kinetic_energy": "W 54%, O 46%", "motion": "shifts WO₄ groups"}, {"frequency_cm-1": 143, "symmetry": "Eu (⊥ c)", "relative_intensity": 0, "raman_active": false, "kinetic_energy": "O 91%", "motion": "turns WO₄ groups"}, {"frequency_cm-1": 177, "symmetry": "A1u", "relative_intensity": null, "raman_active": false, "kinetic_energy": "O 100%", "motion": "turns WO₄ groups"}, {"frequency_cm-1": 217, "symmetry": "A2u (∥ c)", "relative_intensity": 0, "raman_active": false, "kinetic_energy": "Zr 57%, W 25%, O 18%"}, {"frequency_cm-1": 224, "symmetry": "Eu (⊥ c)", "relative_intensity": 22, "raman_active": false, "kinetic_energy": "Zr 66%, O 32%"}, {"frequency_cm-1": 287, "symmetry": "Eu (⊥ c)", "relative_intensity": 0, "raman_active": false, "kinetic_energy": "O 85%", "motion": "bends WO₄ groups"}, {"frequency_cm-1": 311, "symmetry": "A2u (∥ c)", "relative_intensity": 6, "raman_active": false, "kinetic_energy": "O 71%, Zr 27%", "motion": "bends WO₄ groups"}, {"frequency_cm-1": 332, "symmetry": "Eg", "relative_intensity": null, "raman_active": true, "kinetic_energy": "O 100%", "motion": "bends WO₄ groups"}, {"frequency_cm-1": 345, "symmetry": "A1g", "relative_intensity": null, "raman_active": true, "kinetic_energy": "O 97%", "motion": "bends WO₄ groups"}, {"frequency_cm-1": 346, "symmetry": "Eu (⊥ c)", "relative_intensity": 3, "raman_active": false, "kinetic_energy": "O 82%", "motion": "bends WO₄ groups"}, {"frequency_cm-1": 347, "symmetry": "Eg", "relative_intensity": null, "raman_active": true, "kinetic_energy": "O 85%, W 15%", "motion": "bends WO₄ groups"}, {"frequency_cm-1": 769, "symmetry": "Eu (⊥ c)", "relative_intensity": 100, "raman_active": false, "kinetic_energy": "O 88%", "motion": "stretches W–O antisymmetrically"}, {"frequency_cm-1": 787, "symmetry": "Eg", "relative_intensity": null, "raman_active": true, "kinetic_energy": "O 90%", "motion": "stretches W–O antisymmetrically"}, {"frequency_cm-1": 893, "symmetry": "A2u (∥ c)", "relative_intensity": 24, "raman_active": false, "kinetic_energy": "O 92%", "motion": "stretches W–O antisymmetrically"}, {"frequency_cm-1": 946, "symmetry": "A1g", "relative_intensity": null, "raman_active": true, "kinetic_energy": "O 90%", "motion": "stretches W–O antisymmetrically"}, {"frequency_cm-1": 1016, "symmetry": "A2u (∥ c)", "relative_intensity": 0, "raman_active": false, "kinetic_energy": "O 97%", "motion": "stretches W–O"}, {"frequency_cm-1": 1048, "symmetry": "A1g", "relative_intensity": null, "raman_active": true, "kinetic_energy": "O 100%", "motion": "stretches W–O symmetrically"}]}, "structure": {"cell": {"a": 5.955, "c": 5.417}, "sites": [["Zr", "1a", 0, 0, 0], ["W", "2d", "1/3", "2/3", 0.3132], ["O", "2d", "1/3", "2/3", 0.631], ["O", "6i", 0.1675, 0.8325, 0.2133]], "relaxed_in": "r²SCAN+rVV10", "starting_structure": "a calculated one from the Alexandria database"}, "ground_state": {"method": "r²SCAN+rVV10", "program": "dft", "energy_above_hull_meV_per_atom": 82, "magnetic_order": "none"}, "notes_on_the_results": {"notes": ["The Born charges, as means over directions and each element's atoms, are 7.17 for Zr, 4.58 for W and −2.04 for O. A line's dipole needn't follow from the mean Born charges, since their principal values run from −5.19 to −0.70 for O.", "The remaining notes are on the crystal's structure and ground state.", "The crystal's relaxation moved far from the starting structure.", "Another structure of this formula, one built by analogy with a form of ZrMo₂O₈, in space group C2/m, lies 20 meV per atom below the crystal."]}, "run_times": {"this_property": ["r²SCAN+rVV10 finite-difference Γ-point phonons with their ground state (11 atoms, 80 k-points): 27 s on 16 vCPUs (AMD EPYC).", "r²SCAN DFPT permittivity and Born charges with their ground state (11 atoms, 80 k-points, further k-points of its own for the field's response): 9 s on 16 vCPUs (AMD EPYC).", "Together these used 9.6 vCPU-minutes."]}}